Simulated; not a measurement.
{"formula": "MgCoFe2Ti3(PO4)6", "space_group": "P1", "property": "relaxed structure and formation energy", "method": {"name": "r²SCAN+U (U = 2.3 eV on Co, 2.5 eV on Fe and 1.4 eV on Ti)", "program": "dft", "known_error": "On oxides and halides with a U in our tests, it missed measured formation enthalpies by 0.03 eV per atom and volumes by 1% on average. Its competing phases and elements may have used any of our builds. Put on one zero, their energies agreed within 0.13 meV per atom in nine of ten, but about one magnetic run in fifty ended in another state."}, "notes": ["The hull is built from a list of measured and predicted phases of these elements, in the same method. Most of those were relaxed by a learned potential and then loosely by DFT, which in a few left the potential's cell as it was.", "The energies of the metals with a U, and of O₂, F₂ and Cl₂, each have a shift that is fitted to measured formation enthalpies.", "A label such as Fe1 counts that element's sites, in the structure's order.", "In our tests on oxides, the gap in r²SCAN with a U missed measured ones by 0.5 eV on average, and was about as often too wide as too narrow.", "r²SCAN+U can choose the wrong magnetic order, or give one to a crystal that really has none."], "caution": "Some of these results are doubtful; see the notes after them.", "structure": {"cell": {"a": 8.421, "b": 8.556, "c": 8.515, "alpha": 61.48, "beta": 62.25, "gamma": 61.48}, "sites": [["Mg", "1a", 0.0011, 0.0008, 0.005], ["Co", "1a", 0.339, 0.3653, 0.3705], ["Fe", "1a", 0.4793, 0.5192, 0.5171], ["Fe", "1a", 0.7304, 0.3901, 0.1398], ["Ti", "1a", 0.1419, 0.1584, 0.1547], ["Ti", "1a", 0.6319, 0.6627, 0.6386], ["Ti", "1a", 0.8472, 0.876, 0.8536], ["P", "1a", 0.036, 0.4759, 0.7487], ["P", "1a", 0.2358, 0.975, 0.5598], ["P", "1a", 0.4492, 0.7753, 0.0367], ["P", "1a", 0.552, 0.2678, 0.9588], ["P", "1a", 0.7402, 0.0589, 0.4558], ["P", "1a", 0.9329, 0.5637, 0.2492], ["O", "1a", 0.0329, 0.2887, 0.9202], ["O", "1a", 0.0779, 0.9474, 0.755], ["O", "1a", 0.1019, 0.5053, 0.3044], ["O", "1a", 0.1596, 0.0302, 0.4016], ["O", "1a", 0.2337, 0.4603, 0.6046], ["O", "1a", 0.2491, 0.9218, 0.0688], ["O", "1a", 0.3013, 0.1212, 0.5371], ["O", "1a", 0.3826, 0.2101, 0.0201], ["O", "1a", 0.3889, 0.7794, 0.5677], ["O", "1a", 0.4718, 0.6052, 0.2194], ["O", "1a", 0.4894, 0.7076, 0.8835], ["O", "1a", 0.5415, 0.3278, 0.108], ["O", "1a", 0.5568, 0.4245, 0.7668], ["O", "1a", 0.5942, 0.2601, 0.4394], ["O", "1a", 0.6016, 0.8591, 0.9809], ["O", "1a", 0.6726, 0.91, 0.4875], ["O", "1a", 0.7451, 0.1047, 0.9345], ["O", "1a", 0.7388, 0.5849, 0.4059], ["O", "1a", 0.8171, 0.0048, 0.6125], ["O", "1a", 0.8858, 0.5163, 0.6723], ["O", "1a", 0.8922, 0.0863, 0.255], ["O", "1a", 0.9199, 0.7597, 0.091], ["O", "1a", 0.9464, 0.417, 0.1816], ["O", "1a", 0.9769, 0.6368, 0.8215]], "relaxed_in": "r²SCAN+U (U = 2.3 eV on Co, 2.5 eV on Fe and 1.4 eV on Ti)", "before_relaxation": {"source": "a calculated one from the Materials Project", "space_group": "P1", "cell": {"a": 8.541, "b": 8.579, "c": 8.633, "alpha": 61.31, "beta": 61.41, "gamma": 61.49}, "sites": [["Mg", "1a", 0, 0, 0], ["Co", "1a", 0.3416, 0.373, 0.3578], ["Fe", "1a", 0.4772, 0.5166, 0.5174], ["Fe", "1a", 0.7437, 0.3891, 0.1367], ["Ti", "1a", 0.143, 0.1502, 0.1585], ["Ti", "1a", 0.6331, 0.6602, 0.6404], ["Ti", "1a", 0.8446, 0.8779, 0.8534], ["P", "1a", 0.0292, 0.4742, 0.7487], ["P", "1a", 0.2407, 0.9688, 0.5499], ["P", "1a", 0.4468, 0.7759, 0.0345], ["P", "1a", 0.5505, 0.2684, 0.9614], ["P", "1a", 0.7402, 0.0594, 0.459], ["P", "1a", 0.938, 0.5638, 0.2491], ["O", "1a", 0.0193, 0.2867, 0.923], ["O", "1a", 0.0837, 0.9474, 0.7456], ["O", "1a", 0.1039, 0.5148, 0.3011], ["O", "1a", 0.1676, 0.0055, 0.3967], ["O", "1a", 0.2267, 0.4544, 0.6041], ["O", "1a", 0.2469, 0.9255, 0.06], ["O", "1a", 0.3083, 0.1223, 0.5047], ["O", "1a", 0.3773, 0.2118, 0.0298], ["O", "1a", 0.3965, 0.7711, 0.5626], ["O", "1a", 0.4622, 0.6081, 0.2196], ["O", "1a", 0.4901, 0.7074, 0.8792], ["O", "1a", 0.5444, 0.3334, 0.1034], ["O", "1a", 0.5544, 0.4237, 0.7668], ["O", "1a", 0.5945, 0.2646, 0.4328], ["O", "1a", 0.5955, 0.8612, 0.9813], ["O", "1a", 0.6674, 0.9071, 0.5034], ["O", "1a", 0.7423, 0.1056, 0.9354], ["O", "1a", 0.7442, 0.5826, 0.4095], ["O", "1a", 0.8133, 0.0175, 0.61], ["O", "1a", 0.8779, 0.5169, 0.6732], ["O", "1a", 0.8936, 0.0773, 0.2584], ["O", "1a", 0.9217, 0.758, 0.0888], ["O", "1a", 0.9558, 0.4082, 0.1878], ["O", "1a", 0.9689, 0.631, 0.8258]]}}, "values": {"formation_energy_eV_per_atom": -2.57, "energy_above_hull_meV_per_atom": 50, "band_gap_eV": 0.75, "gap_is_direct": true, "least_direct_gap_eV": 0.75, "density_g_per_cm3": 3.35, "volume_Å3_per_atom": 12.18, "magnetic_order": "ferrimagnetic", "kind_of_order_is_decided_in_this_method": false, "net_moment_μB_per_formula_unit": 9.0, "dimensions_of_bonding": 3, "is_polar": true, "nearest_neighbours_Å": {"P–O": 1.49, "Ti–O": 1.88, "Co–O": 1.96, "Fe–O": 2.06, "Mg–O": 2.11}, "neighbours": {"Mg": "6 O at 2.11 to 2.33 Å", "Co": "6 O at 1.96 to 2.33 Å [CoO₆ octahedron, uneven bonds, angles 72 to 107°]", "Fe1 and Fe2": "6 O at 2.06 to 2.40 Å", "Ti1": "6 O at 1.89 to 2.16 Å [TiO₆ octahedron, uneven bonds, angles 73 to 103°]", "Ti2": "6 O at 1.97 to 2.05 Å [TiO₆ octahedron, angles 81 to 99°]", "Ti3": "6 O at 1.88 to 2.04 Å [TiO₆ octahedron, angles 77 to 99°]", "P1, P2, P3, P4, P5 and P6": "4 O at 1.49 to 1.58 Å", "O1 and O21": "1 P at 1.57 to 1.58 Å, 1 Ti at 2.14 to 2.16 Å, 1 Mg at 2.22 to 2.33 Å and 1 Fe at 2.24 to 2.40 Å", "O2, O6, O17 and O22": "1 P at 1.54 to 1.57 Å, 1 Ti at 1.99 to 2.12 Å and 1 Mg at 2.11 to 2.17 Å", "O3 and O7": "1 P at 1.49 Å and 1 Co at 1.96 Å (P–O–Co 144 to 165°)", "O4, O8, O11, O15, O16, O19, O20 and O24": "1 P at 1.50 to 1.55 Å and 1 Ti at 1.88 to 1.98 Å (P–O–Ti 150 to 165°)", "O5 and O12": "1 P at 1.53 to 1.54 Å, 1 Fe at 2.06 to 2.07 Å and 1 Co at 2.15 Å", "O9, O13, O18 and O23": "1 P at 1.54 to 1.55 Å, 1 Ti at 2.04 to 2.08 Å and 1 Fe at 2.14 to 2.18 Å", "O10 and O14": "1 P at 1.55 to 1.56 Å, 2 Fe at 2.14 to 2.30 Å and 1 Co at 2.14 to 2.33 Å"}, "shortest_distances_of_other_pairs_Å": {"Fe–Ti": 2.86, "Mg–Ti": 2.95, "Co–Fe": 3.0, "Fe–Fe": 3.29, "Mg–Fe": 3.4}, "lowest_mixture_of_other_formulas": [{"formula": "FeTi4(PO4)6", "space_group": "R-3", "share_of_atoms": 0.473, "formation_energy_eV_per_atom": -2.76, "structure_is_from": "the Materials Project"}, {"formula": "MgFeP2O7", "space_group": "P-1", "share_of_atoms": 0.297, "formation_energy_eV_per_atom": -2.551, "structure_is_from": "the Materials Project"}, {"formula": "FeTi2O2(PO4)2", "space_group": "P2_1/c", "share_of_atoms": 0.203, "formation_energy_eV_per_atom": -2.744, "structure_is_from": "the Materials Project"}, {"formula": "Co", "share_of_atoms": 0.027}], "energy_above_that_mixture_meV_per_atom": 50}, "notes_on_the_results": {"notes": ["DFT reaches this structure both by itself and after a learned potential has taken the relaxation's first steps. No distortion of lower symmetry was looked for, except any that an order of spins or orbitals brings, so the crystal may be unstable against one.", "Through its 6 O, Mg shares faces with 2 Ti, an edge with 1 Fe, and corners with 6 P. Through its 6 O, Co shares faces with 2 Fe, and corners with 6 P. Through its 6 O, Fe1 shares faces with 1 Co and 1 Ti, an edge with 1 Fe, and corners with 6 P. Through its 6 O, Fe2 shares faces with 1 Co and 1 Ti, edges with 1 Mg, 1 Fe and 1 P, and corners with 4 P. Through its 6 O, Ti1 shares faces with 1 Mg and 1 Fe, and corners with 6 P. Through its 6 O, Ti2 shares a face with 1 Fe, and corners with 6 P. Through its 6 O, Ti3 shares a face with 1 Mg, and corners with 6 P. Through their 4 O, P1, P3, P4 and P6 each share corners with 1 Mg, 1 Co, 2 Fe and 3 Ti. Through its 4 O, P2 shares corners with 1 Mg, 1 Co, 1 Fe and 3 Ti. Through its 4 O, P5 shares an edge with 1 Fe, and corners with 1 Mg, 1 Co, 1 Fe and 3 Ti.", "The formation energy is relative to hcp Mg, Co's fitted energy, Fe's fitted energy, Ti's fitted energy, black P (measured enthalpies usually start from red P or else from white P, which lies higher) and O₂'s fitted energy.", "No other structure of this formula was found to lie lower.", "The lowest calculated mixture of competing phases rests on the fitted energy of Co, with which that metal's compounds are usually off by 0.1 eV for each of its atoms, and seldom by over 0.3. Alloys and other metal-rich compounds of Co are left out in r²SCAN+U, and one of them might lower the mixture.", "The magnetic order is undecided, since the lowest states are too close to rank with confidence.", "Occupations of the d shells' natural orbitals, out of 1 for each spin, with U = 2.3 eV on Co and 2.5 eV on Fe and 1.4 eV on Ti: Co, majority 1.00 × 3, 0.99 × 2 and minority 0.99 × 2, 0.10, 0.08, 0.04; Fe1, majority 1.00 × 3, 0.99 × 2 and minority 0.99, 0.09, 0.06, 0.05, 0.02; Fe2, majority 1.00 × 4, 0.99 and minority 0.99, 0.11, 0.07, 0.04, 0.03; Ti1, majority 0.98, 0.22, 0.18, 0.12, 0.11 and minority 0.20, 0.17, 0.10 × 2, 0.06. Other sites are left out.", "The electrons with a U may settle in several states, and this is the lowest that a search found in this cell.", "The band gap is direct, at the zone-boundary point k = (0.5, 0.5, 0.5). Both edges of the gap belong to the minority spin. Here k is in the reciprocal axes of the conventional cell."]}, "run_times": {"relaxation_and_ground_state": ["The learned potential PET-OMat, first guess at the structure, which DFT may not use (37 atoms): 24 s on 4 vCPUs (AMD EPYC).", "r²SCAN+U single point, 82 runs: from 23 s (37 atoms, 48 k-points, light settings) to 17 min (37 atoms, 192 k-points, spin-polarised) on 16 vCPUs, summing to 3.7 h.", "r²SCAN+U search for the lowest filling of the orbitals, 2 runs (37 atoms, 8 k-points, spin-polarised, light settings): 8.8 to 20 min each on 4 vCPUs.", "r²SCAN+U search for the lowest filling of the orbitals (37 atoms, 8 k-points, spin-polarised, light settings): 7.3 min on 16 vCPUs (AMD EPYC).", "r²SCAN+U relaxation, 4 runs (spin-polarised): from 3.9 min (37 atoms, 48 k-points, 9 steps) to 11 min (37 atoms, 48 k-points, 21 steps) on 16 vCPUs, summing to 30 min.", "r²SCAN+U single point (37 atoms, 3×3×3 k-mesh, spin-polarised): 7.4 min on 16 vCPUs (AMD EPYC).", "r²SCAN+U single point with band energies, 2 runs (37 atoms, 90 k-points, spin-polarised): 2.0 min (bands at 46 k-points) and 4.3 min (bands at 161 k-points) on 16 vCPUs (AMD EPYC).", "Together these used 75 vCPU-hours."]}}